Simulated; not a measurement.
{"formula": "Cd2SnSiAs4", "space_group": "I-4", "property": "point defect", "of": {"defect": "P on Si's site"}, "method": {"name": "r²SCAN+rVV10 supercell at one k-point, searched from several starting structures in PBEsol, corrected for its size, and set against HSE06's band edges", "program": "VASP 6.6.1, with our DFT code for the band edges and the permittivity, and pydefect 0.10.1 for the correction", "known_error": "Twenty donors' levels were 0.15 eV from measured ones on average, but the seven deeper than 0.1 eV were 0.4 off and the worst 1.4; formation energies were 0.5 eV off for Schottky and Frenkel pairs, nearly all in halides, and a like calculation of neutral oxygen vacancies was 0.8 eV off."}, "notes": ["Charges from +1 to −3 were calculated, in a supercell of 48 atoms whose images lie 11.1 Å apart. There, at one mean-value k-point, away from Γ, VASP relaxed 18 defect structures with PBEsol, and then, with r²SCAN+rVV10, the best at each charge that the defect held. A relaxation stops, often at its first step in the second functional, once it is predicted to gain under 4 meV more in the first or 8 meV in the second, and that gain is counted. One that runs out of steps may have up to 50 meV left. The size correction (after Kumagai and Oba) uses a static permittivity of 15.1 to 15.3 by axis.", "Only the nearest neighbours are listed, so longer bonds may be left out."], "caution": "Some of these results are doubtful; see the notes after them.", "structure": {"cell": {"a": 6, "c": 11.447}, "sites": [["Cd", "2a", 0, 0, 0], ["Cd", "2c", 0, 0.5, 0.25], ["Sn", "2b", 0, 0, 0.5], ["Si", "2d", 0, 0.5, 0.75], ["As", "8g", 0.2279, 0.2697, 0.6333]], "relaxed_in": "r²SCAN+rVV10", "starting_structure": "a calculated one, made by putting other elements into a structure from the Materials Project or the Crystallography Open Database and relaxing it with the learned potential PET-OMat"}, "values": {"host_band_gap_eV": 0.91, "stable_charges": [1, 0], "transition_levels": [{"charges": "+1/0", "above_valence_band_eV": 0.91, "below_conduction_band_eV": 0.0, "kind": "shallow donor"}], "formation_energy_with_fermi_level_at_valence_band_top_eV": {"+1": 0.33, "0": 1.24, "-1": 2.57}, "formation_energy_with_fermi_level_in_mid_gap_eV": 0.79, "growth_for_these_energies": {"favours_the_defect": "most", "chemical_potentials_from_elements_at_0_K_eV": {"P": -0.18, "Si": -0.36}, "in_equilibrium_with": ["elemental As", "solid CdSnAs₂ from the Materials Project", "solid CdAs₂ from the Materials Project", "solid CdSiP₂ from the Materials Project"]}}, "ground_state": {"method": "r²SCAN+rVV10", "program": "our DFT code", "energy_above_hull_meV_per_atom": 2, "magnetic_order": "none"}, "notes_on_the_results": {"notes": ["Aligned by the mean electrostatic potential, HSE06's valence-band top lies 0.16 eV below r²SCAN+rVV10's, and its conduction-band bottom 0.18 eV above r²SCAN+rVV10's, whose gap is 0.57 eV with the supercell's settings. These values leave out spin–orbit coupling, which narrows the ground state's gap by 0.07 eV. Unless it is said below, a deep level stays put while those edges move, so its depth changes by that edge's shift.", "The level (+1/0) is shallow: no deeper state of its electron was found by a search that began in PBEsol, and a hydrogen-like model with a calculated band mass of 0.073 free-electron masses binds it by under 0.01 eV. No negative state was found to be stable in the gap (though the crossing (+1/−1) lies only 0.21 eV inside the conduction band).", "At a charge of +1, it has 4 As at 2.33 Å, where Si had 4 As at 2.36 Å.", "At a charge of −1 it or the atoms near it can rearrange, but the best such structure that was found misses being stable by 0.42 eV where it comes nearest: it has 3 As at 2.33 Å, where Si had 4 As at 2.36 Å (of which 1 As is now 3.49 Å away), and lies 1.5 Å off the site.", "These energies put the crystal 2 meV per atom above its competing phases of other formulas, which is within the functional's error, so it is taken as level with them, which narrows the chemical potentials' range or fixes them.", "With the Fermi level at the valence-band top, the formation energy is 4.27 eV at a charge of −2 and 5.90 eV at −3. By these runs those charges are never stable, and in a larger cell the defect may not keep them.", "The remaining notes are on the crystal's structure and ground state.", "At its size, the gap in r²SCAN+rVV10 is typically 20 to 40% too narrow, by our tests, and can be under half the real one."]}, "run_times": {"this_property": ["Our DFT code, r²SCAN single point, 2 runs (8 atoms): 10 s (4×4×4 k-mesh) and 17 s (200 k-points) on 4 vCPUs (AMD EPYC).", "Our DFT code, r²SCAN single point with band energies, 3 runs (8 atoms, 5×5×5 k-mesh): from 9 s (bands at 4 k-points) to 34 s (bands at 97 k-points) on 4 vCPUs (AMD EPYC), summing to 54 s.", "Our DFT code, HSE06 single point with band energies (8 atoms, 75 k-points, bands at 3 k-points): 76 s on 16 vCPUs (AMD EPYC).", "Our DFT code, r²SCAN DFPT Γ-point phonons, permittivity and Born charges with their ground state (8 atoms, 200 k-points, further k-points of its own for the field's response): 2.5 min on 16 vCPUs (AMD EPYC).", "pydefect, finite-size charge corrections, 19 runs: 2 to 4 s each on 4 vCPUs (AMD EPYC), summing to 47 s.", "Its runs, timed or not, include those on the perfect crystal, and any on an element, but not those behind its hull of competing phases."]}}